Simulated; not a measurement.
{"formula": "Ta3N5", "space_group": "Cmcm", "property": "point defect", "of": {"defect": "Ni on Ta's site", "site": ["Ta", "8f", 0, 0.1334, 0.56]}, "method": {"name": "DD-RSH-CAM supercell at one k-point, with the atoms relaxed from where r²SCAN left them after a search in PBEsol, and corrected for its size, with r²SCAN's changes of energy in a larger supercell of 160 atoms", "program": "VASP 6.6.1, with our DFT code for the band gap and the permittivities, and pydefect 0.10.1 for the correction", "known_error": "Only four levels of V to Ni in semiconductors were checked, which were 0.5 eV from measured ones on average and up to 1.2; those tests had no larger supercell and no relaxation in the hybrid. This method failed a later check on 3d metals on a host atom's site, though it would have passed without the cases in Ge. It missed 4 of 13 measured levels, and we allowed at most a fifth. With each missed one put at a band edge, it was off by 27% of the gap on average, and a guess of mid-gap by 28%. That leaves out 32 more, which it hadn't settled or hadn't been run for. Of the 8 in hosts other than Ge it missed 1, and was off by 19%, against that guess's 23%."}, "notes": ["Where Ni has a partly filled d or f shell, its levels are less sure, since its starting structures and spins come from semilocal functionals, and a hybrid too can misplace such a shell.", "Only the nearest neighbours are listed, so longer bonds may be left out. An element's sites are numbered in the order in which the structure lists them.", "The remaining notes are on the crystal's structure and ground state.", "The gap in r²SCAN is typically 20 to 30% too narrow, by our tests."], "caution": "Some of these results are doubtful; see the notes after them.", "structure": {"cell": {"a": 3.873, "b": 10.26, "c": 10.296}, "sites": [["Ta", "4c", 0, 0.1968, 0.25], ["Ta", "8f", 0, 0.1334, 0.56], ["N", "4c", 0, 0.7631, 0.25], ["N", "8f", 0, 0.047, 0.1188], ["N", "8f", 0, 0.3079, 0.0741]], "relaxed_in": "r²SCAN", "starting_structure": "a measured one from the Crystallography Open Database"}, "values": {"host_band_gap_eV": 2.35, "stable_charges": null, "transition_levels": [{"charges": "0/-1", "above_valence_band_eV": null, "below_conduction_band_eV": null}, {"charges": "-1/-2", "above_valence_band_eV": null, "below_conduction_band_eV": null}, {"charges": "-2/-3", "above_valence_band_eV": 0.9, "below_conduction_band_eV": 1.45}], "capture_of_a_carrier": {"charge_before": -2, "captures": "electron", "zero_phonon_line_eV": 1.45, "relaxation_energy_eV": 0.72, "mean_phonon_energy_meV": 59, "huang_rhys_factor": 12.3, "classical_barrier_to_nonradiative_capture_eV": 0.18, "emission_peak_if_radiative_eV": 0.73, "emission_width_at_300_K_eV": 0.54}}, "ground_state": {"method": "r²SCAN", "program": "our DFT code", "energy_above_hull_meV_per_atom": 0, "magnetic_order": "none"}, "notes_on_the_results": {"notes": ["Charges from −1 to −4 were calculated, in a supercell of 80 atoms whose images lie 10.3 Å apart. There, at one mean-value k-point, away from Γ, VASP relaxed 49 defect structures with PBEsol, and then, with r²SCAN, the best at each charge that the defect held. A relaxation stops, often at its first step in the second functional, once it is predicted to gain under 4 meV more in the first or 8 meV in the second, and that gain is counted. One that runs out of steps may have up to 50 meV left. The size correction (after Kumagai and Oba) uses a static permittivity of 33 to 56 by axis. Each of two sites of Ta had its own search through the charges. The numbers here are for the site Ta2, on which the defect costs least in r²SCAN, to within 0.05 eV, at a charge of −1.", "VASP then relaxed the perfect cell and four of the defect's structures in DD-RSH-CAM, on the same lattice. The perfect cell's atoms moved by up to 0.01 Å, which gained 0.04 eV, and the defect's structures were given the same moves beforehand. The valence-band top is the perfect cell's highest level, moved by r²SCAN's step from its k-point to the true top. The gap of 2.35 eV is DD-RSH-CAM's by our DFT code on r²SCAN's structure, plus the 0.01 eV by which relaxing widened it at the cell's k-point. These values leave out spin–orbit coupling, which hardly changes the ground state's gap. DD-RSH-CAM's share of exact exchange falls from 100% at short range to 11% at long range, which is the inverse of the crystal's electronic permittivity, and is half way between at 0.3 Å. Where a band edge is made of d levels whose shell isn't full, DD-RSH-CAM's gap can be far too wide: by 1 to 3 eV in the monoxides from MnO to NiO (Liu et al., 2020, J. Phys.: Condens. Matter 32, 015502). In our tests it is 0.7 eV too wide in TiO₂, whose shell is empty, and in LiCoO₂, whose cobalt has no moment, it is 6.5 eV where HSE06 gives 4.2.", "With r²SCAN, VASP also relaxed the states that are stable or nearly so in a larger supercell, of 160 atoms whose images lie 12.9 Å apart, and corrected them likewise. That changed their energies by +0.02 eV at −1, +0.04 eV at −2 and +0.08 eV at −3. DD-RSH-CAM wasn't run in that cell, and its energies at those charges are given the same changes.", "As the Fermi level rises through the gap, the defect's charge seems to go from 0 to −1, then −2, then −3. (0/−1) isn't settled: at a charge of 0, a further hole may well be held like the one before it, but this method can't show by how much. (−1/−2) isn't settled: at a charge of −1, a further hole may well be held like the one before it, but this method can't show by how much. (−2/−3) lies 0.90 eV above the valence-band top and 1.45 eV below the conduction-band bottom. It isn't known whether the defect can turn positive.", "Counting from the valence-band top, the study from r²SCAN's energies, in HSE06's gap of 2.2 eV, has (0/−1) shallow, under 0.01 eV from the valence-band top by a hydrogen-like model; (−1/−2) at 1.13 eV; (−2/−3) at 1.39 eV. That puts (−1/−2) 1.11 eV and (−2/−3) 0.85 eV below HSE06's conduction-band bottom.", "At a charge of −3, with two unpaired electrons and 91% of the atoms' spin on one Ni, it has 6 N at 2.04 to 2.38 Å, where Ta had 6 N at 1.94 to 2.26 Å. At a charge of −2, with one unpaired electron and 65% of the atoms' spin on one Ni, it has 6 N at 2.03 to 2.30 Å, where Ta had 6 N at 1.94 to 2.26 Å.", "In DD-RSH-CAM some of the charge is in a band at a charge of −4, so that state is left out.", "The defect's own relaxation in DD-RSH-CAM gained 0.02 eV at −1, 0.35 eV at −2 and 0.07 eV at −3.", "At a charge of −2 the defect can capture an electron from the conduction-band bottom, which frees 1.45 eV. The atoms then move, by 2.2 amu^½ Å in mass-weighted distance, and give 0.72 eV to phonons, so the emission peaks at 0.73 eV. Of that relaxation, 0.21 eV is the correction for the cell's size, mostly for the ions' polarisation beyond it. The motion and its forces are only those within the cell. By the forces that set off that motion, the phonons' mean energy is 59 meV, and so the Huang–Rhys factor is 12. That makes the band 0.49 eV wide at half its height in the cold, and 0.54 eV at 300 K. The two states' parabolas cross 0.18 eV up, which is the classical barrier to capture without light. Any error in DD-RSH-CAM's gap passes into these energies. Stiff modes rule the phonons' mean energy, so the Huang–Rhys factor is a lower bound. This isn't the light of a transition within Ni's own d or f shells, which wasn't calculated. This hybrid's light wasn't checked against measurement.", "The levels on the other site are only for information, and are from r²SCAN's energies in the first supercell, counted from HSE06's valence-band top. On Ta1 it costs 0.13 eV more in mid-gap, and has (0/−1) shallow, under 0.01 eV from the valence-band top by a hydrogen-like model; (−1/−2) at 0.81 eV; (−2/−3) at 1.13 eV.", "These further numbers aren't settled. By DD-RSH-CAM's own states, at −1, −2, −3 and −4, (−1/−2) lies 0.89 eV inside the valence band.", "The functionals r²SCAN and HSE06 agree that this defect can turn negative (an acceptor level), and that it is stable at a charge of 0, −1, −2 and −3. A level counts here however deep it is, and needn't dope the crystal. Further charges may be stable in each. The defect has no settled list of charges in DD-RSH-CAM. Of the levels that can be compared, (−2/−3) differs most: r²SCAN, HSE06 and DD-RSH-CAM put it 62%, 47% and 38% of the way up their gaps, and differ by 24% of the gap. Levels that aren't settled in DD-RSH-CAM are left out of this comparison, and the functionals may differ more on those. These results aren't independent: each hybrid starts from r²SCAN's structures and spins and tries no other charge, and r²SCAN takes HSE06's band edges.", "Across a series of dopants on Ta's site in this crystal, r²SCAN and HSE06 agree on the trend of the levels that both give as values. Among 7 dopants, 10 pairs of those levels have the same charges and lie at least 5% of the gap apart in some functional, and both put 10 of these pairs in the same order. That leaves out any level that one of them doesn't settle, on which they may agree less. On whether a dopant can turn positive, negative, both or neither anywhere in the gap, they agree for 10 of the 10 whose stable charges both give. DD-RSH-CAM has too few of those levels to be compared."]}, "run_times": {"this_property": ["Our DFT code, r²SCAN DFPT permittivity and Born charges with their ground state (16 atoms, 80 k-points, further k-points of its own for the field's response): 34 s on 16 vCPUs (Intel Xeon).", "Our DFT code, RPA@r²SCAN dielectric matrix at one q-point with its ground state (16 atoms, 3 k-points, 853 empty bands, 150 eV screening cutoff): 14 s on 16 vCPUs (AMD EPYC).", "Our DFT code, DD-RSH-CAM single point (16 atoms, 81 k-points): 90 s on 16 vCPUs (Intel Xeon).", "Our DFT code, DD-RSH-CAM's screened stand-in single point with band energies (16 atoms, 81 k-points, bands at 10 k-points): 2.2 min on 16 vCPUs (AMD EPYC).", "Our DFT code, r²SCAN single point (16 atoms, 48 k-points): 7 s on 4 vCPUs (AMD EPYC).", "Our DFT code, HSE06 single point with band energies (16 atoms, 81 k-points, bands at 10 k-points): 2.4 min on 16 vCPUs (AMD EPYC).", "Our DFT code, r²SCAN single point with band energies (16 atoms, 96 k-points, bands at 4 k-points): 10 s on 4 vCPUs (AMD EPYC).", "Our DFT code, r²SCAN DFPT Γ-point phonons, permittivity and Born charges with their ground state (16 atoms, 80 k-points, further k-points of its own for the field's response): 58 s on 16 vCPUs (Intel Xeon).", "pydefect, finite-size charge corrections, 81 runs: 1 to 4 s each on 4 vCPUs (AMD EPYC), summing to 3.2 min.", "Its runs, timed or not, include those on the perfect crystal, and the semilocal search for the defect's structures."]}}